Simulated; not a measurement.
{"formula": "Ca2Ni2Rh3B4", "space_group": "Fmmm", "property": "electric field gradients and quadrupole couplings", "method": {"name": "r²SCAN", "program": "our DFT code", "known_error": "In our tests on 74 crystals, 83 quadrupole couplings of various elements lay typically 10% from the measured ones, and within 25% four times in five, though small ones can be far off."}, "notes": ["The gradients are for atoms at rest. Vzz is the tensor's principal value of largest size. A coupling is the size of eQVzz/h, for the isotope's tabulated quadrupole moment Q (Stone, IAEA, INDC(NDS)-0833, 2021). A site's number counts its element's sites in the structure's order.", "The gradient at Ni is less sure than the known error says. In our repeats of gradients over 0.3 × 10²¹ V/m² that passed our other checks, our DFT code's and VASP's sizes differed by over a quarter at 17 of 48 sites of Ni and 12 of 44 of Ir, against 4% of all others."], "caution": "Some of these results are doubtful; see the notes after them.", "values": {"sites": {"Ca": {"Vzz_1e21_V_per_m2": 3.35, "asymmetry": 0.65, "isotope": "43Ca", "quadrupole_coupling_size_MHz": 3.31, "highest_NQR_line_MHz": 0.677}, "Ni": {"Vzz_1e21_V_per_m2": 2.31, "asymmetry": 0.07, "isotope": "61Ni", "quadrupole_coupling_size_MHz": 9.04, "highest_NQR_line_MHz": 4.52}, "Rh1": {"Vzz_1e21_V_per_m2": -9.1, "asymmetry": 0.63}, "Rh2": {"Vzz_1e21_V_per_m2": 10.3, "asymmetry": 0.9}, "B": {"Vzz_1e21_V_per_m2": 0.86, "asymmetry": 0.7, "Vzz_axis": "at 81° to its shortest bond (to Rh)", "isotope": "11B", "quadrupole_coupling_size_MHz": 0.843, "highest_NQR_line_MHz": 0.454}}}, "structure": {"cell": {"a": 5.325, "b": 9.977, "c": 10.788}, "sites": [["Ca", "8i", 0, 0, 0.3517], ["Ni", "8e", 0.25, 0.25, 0], ["Rh", "4a", 0, 0, 0], ["Rh", "8f", 0.25, 0.25, 0.25], ["B", "16m", 0, 0.1621, 0.126]], "relaxed_in": "r²SCAN", "starting_structure": "a calculated one, made by putting other elements into a structure from the Materials Project or the Crystallography Open Database and relaxing it with the learned potential PET-OMat"}, "ground_state": {"method": "r²SCAN", "program": "our DFT code", "energy_above_hull_meV_per_atom": 28, "magnetic_order": "none"}, "notes_on_the_results": {"notes": ["By Löwdin's projections, B's p orbital along the axis of Vzz holds 0.82 electrons, and the two across it 0.90 each on average. These counts move charge from anions to cations, so they compare only between sites with like neighbours, and to about 0.03 electron. In our tests an imbalance of under 0.2 electron followed the gradient poorly.", "At Ca, Ni, Rh1 and Rh2, a coarser mesh of k-points may change the gradient by up to a quarter, or by 0.04 × 10²¹ V/m² where it is small.", "Where the asymmetry is near 1, Vzz's sign and axis say little."]}, "run_times": {"this_property": ["Our DFT code, r²SCAN single point with electric field gradients (11 atoms, 1,372 k-points): 14 s on 16 vCPUs (AMD EPYC).", "Our DFT code, r²SCAN single point with electric field gradients (11 atoms, 675 k-points): 25 s on 4 vCPUs (AMD EPYC).", "Our DFT code, r²SCAN single point (11 atoms, 675 k-points): 40 s on 4 vCPUs (AMD EPYC).", "Together these used 8.1 vCPU-minutes."]}}